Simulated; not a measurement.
{"formula": "BaSr3Ge2", "space_group": "Pmc2_1", "property": "large polarons", "method": {"name": "r²SCAN, by Fröhlich's model and Feynman's solution of it, from the band masses, the Born charges and the vibrations at Γ", "program": "dft", "known_error": "In our tests on six simple semiconductors and halides, the electrons' coupling lay within 20% of the value that follows from measurements in five (listed by Devreese, arXiv:cond-mat/0004497) and was half of it in CuCl (whose measured phonon we took from memory), and holes, edges of d or f bands and compounds of Pb, Bi or Po weren't tested."}, "notes": ["Masses are in electron masses, at the polar phonons' energy from each band edge, and α is the Fröhlich coupling. The model leaves out short-range forces, which can trap a carrier whatever its α."], "caution": "Some of these results are doubtful; see the notes after them.", "values": {"electron_frohlich_coupling": 0.51, "electron_polaron_binding_meV": 8.2, "electron_polaron_mass_m_e": 0.21, "hole_frohlich_coupling": 0.684, "hole_polaron_binding_meV": 11, "hole_polaron_mass_m_e": 0.31, "mean_longitudinal_polar_phonon_meV": 16}, "structure": {"cell": {"a": 5.222, "b": 9.624, "c": 8.385}, "sites": [["Ba", "2a", 0, 0.076, 0], ["Sr", "2a", 0, 0.3323, 0.3714], ["Sr", "2b", 0.5, 0.1735, 0.6665], ["Sr", "2b", 0.5, 0.4254, 0.0426], ["Ge", "2a", 0, 0.3538, 0.7575], ["Ge", "2b", 0.5, 0.1523, 0.2777]], "relaxed_in": "r²SCAN", "starting_structure": "a calculated one from the Alexandria database"}, "ground_state": {"method": "r²SCAN", "program": "dft", "energy_above_hull_meV_per_atom": 4, "magnetic_order": "none"}, "notes_on_the_results": {"notes": ["ε∞ is 13.87 and ε₀ is 29.0, and 1/ε∞ − 1/ε₀, as a mean over directions, is 0.0374. The longitudinal polar modes that screen most lie between 10 and 20 meV.", "Electrons, at Γ: the conductivity mass is 0.19, and α uses ⟨√m⟩² = 0.22. Summed over the polar modes, α is 0.51, and with a mean phonon of 16 meV the length √(ħ/2mω) is 33.0 Å. The polaron is bound by 8.2 meV, and its mass is 0.21. With the band's anisotropy, the coupling is taken to add to the polaron's mass as α = 0.63 would in a round band. By direction and band, the masses run from about 0.090 to 0.49 or more, so one mass stands for them only roughly.", "Holes, at Γ: the conductivity mass is 0.25, and α uses ⟨√m⟩² = 0.40. Summed over the polar modes, α is 0.68, and with a mean phonon of 16 meV the length √(ħ/2mω) is 24.4 Å. The polaron is bound by 11.1 meV, and its mass is 0.31. With the band's anisotropy, the coupling is taken to add to the polaron's mass as α = 1.11 would in a round band. By direction and band, the masses run from about 0.090 to 1.5 or more, so one mass stands for them only roughly.", "With so narrow a calculated gap, ε∞ and a light band's mass can be far off, and the polarons' values with them.", "The remaining notes are on the crystal's structure and ground state.", "In r²SCAN, a gap as narrow as this crystal's is often half the real one, or less."]}, "run_times": {"this_property": ["r²SCAN DFPT Γ-point phonons, permittivity and Born charges with their ground state (12 atoms, 90 k-points, further k-points of its own for the field's response): 5.0 min on 16 vCPUs (Intel Xeon).", "r²SCAN single point with band energies (12 atoms, 60 k-points, bands at 56 k-points): 24 s on 16 vCPUs (Intel Xeon).", "Together these used 87 vCPU-minutes."]}}